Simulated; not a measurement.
{"formula": "C13H9BF2N2O", "space_group": "Cc", "property": "Bader charges", "method": {"name": "r²SCAN+rVV10, with Bader's analysis of the density", "program": "our DFT code", "known_error": "In our tests on over 100 crystals, our DFT code's and VASP's mean charges of an element differed by 0.01 e in the median, and by about 0.3 e at most, in perchlorates, where our DFT code's match a calculation with all the electrons."}, "notes": ["Sites are numbered by element in the order of the structure's list, and are given only where an element's atoms differ by 0.05 e or more.", "A Bader charge is not an oxidation state: in a salt it's usually smaller, and in an alloy it also counts how the atoms share the space.", "Our own script averages the atoms' charges, and gives any maximum of the density on a bond between two like atoms of a non-metal or metalloid to those atoms."], "caution": "The crystal's structure or ground state is in some doubt; see the notes after the results.", "structure": {"cell": {"a": 16.479, "b": 9.824, "c": 7.192, "beta": 111.57}, "sites": [["C", "4a", 0, 0.0225, 0], ["C", "4a", 0.0378, 0.1027, 0.5855], ["C", "4a", 0.1215, 0.075, 0.7192], ["C", "4a", 0.1331, 0.0658, 0.2162], ["C", "4a", 0.2275, 0.3402, 0.6138], ["C", "4a", 0.2602, 0.4614, 0.6955], ["C", "4a", 0.3253, 0.2501, 0.1425], ["C", "4a", 0.3426, 0.1119, 0.138], ["C", "4a", 0.3536, 0.4492, 0.7667], ["C", "4a", 0.3695, 0.3183, 0.7217], ["C", "4a", 0.3974, 0.3089, 0.2959], ["C", "4a", 0.4174, 0.4455, 0.3563], ["C", "4a", 0.4245, 0.0884, 0.2868], ["H", "4a", 0.0063, 0.2008, 0.5565], ["H", "4a", 0.1676, 0.1471, 0.8132], ["H", "4a", 0.1624, 0.3018, 0.5404], ["H", "4a", 0.1891, 0.1271, 0.3004], ["H", "4a", 0.2223, 0.4523, 0.2078], ["H", "4a", 0.2687, 0.3041, 0.0449], ["H", "4a", 0.3022, 0.0356, 0.0391], ["H", "4a", 0.4283, 0.2637, 0.7369], ["H", "4a", 0.462, -0.0045, 0.3269], ["B", "4a", 0.047, 0.2777, 0.0486], ["O", "4a", 0.2941, 0.2518, 0.6281], ["N", "4a", 0.0609, 0.1239, 0.0856], ["N", "4a", 0.4571, 0.2057, 0.3809], ["F", "4a", 0.0479, 0.3421, 0.224], ["F", "4a", 0.1119, 0.3337, -0.0079]], "relaxed_in": "r²SCAN+rVV10", "starting_structure": "a measured one from the Crystallography Open Database"}, "values": {"mean_charges_e": {"C": 0.19, "H": 0.11, "B": 2.43, "O": -1.15, "N": -1.55, "F": -0.86}, "charges_of_unlike_sites_e": {"C1": 0.41, "C2": -0.04, "C3": -0.02, "C4": 0.47, "C5": 0.37, "C6": 0.01, "C7": -0.05, "C8": -0.03, "C9": 0.03, "C10": 0.47, "C11": 0.4, "C12": 0.03, "C13": 0.46, "H1": 0.09, "H2": 0.09, "H3": 0.14, "H4": 0.11, "H5": 0.13, "H6": 0.11, "H7": 0.08, "H8": 0.14, "H9": 0.13}, "mean_basin_volumes_Å3": {"C": 10.5, "H": 6.0, "B": 1.2, "O": 15.6, "N": 11.7, "F": 16.5}}, "ground_state": {"method": "r²SCAN+rVV10", "program": "our DFT code", "energy_above_hull_meV_per_atom": 270, "magnetic_order": "none"}, "notes_on_the_results": {"notes": ["The basins leave out 3% of the cell, where the density is under 0.001 electrons per bohr³.", "The remaining notes are on the crystal's structure and ground state.", "Its volume ends 5% smaller than in the measured structure from which it began. The calculation leaves out thermal and zero-point expansion.", "In our tests on crystals of molecules, so narrow a gap in r²SCAN+rVV10 was typically 25 to 40% narrower than HSE06's, which may itself be too narrow."]}, "run_times": {"this_property": ["Our DFT code, r²SCAN+rVV10 single point with Bader charges (56 atoms, 72 k-points): 54 s on 16 vCPUs (AMD EPYC)."]}}